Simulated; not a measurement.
{"formula": "Ag2NiTi2S6", "space_group": "P-31m", "property": "electric field gradients and quadrupole couplings", "method": {"name": "r²SCAN", "program": "our DFT code", "known_error": "In our tests on 74 crystals, none a known magnet or with a U, 83 quadrupole couplings lay typically 10% from the measured ones, but small ones can be far off, and in four salts with nearly degenerate d orbitals Fe's Mössbauer splittings were mostly 1.6 to 3 times too large."}, "notes": ["The gradients are for atoms at rest. Vzz is the tensor's principal value of largest size. A coupling is the size of eQVzz/h, for the isotope's tabulated quadrupole moment Q (Stone, IAEA, INDC(NDS)-0833, 2021).", "The gradient at Ni is less sure than the known error says. In our repeats of gradients over 0.3 × 10²¹ V/m² that passed our other checks, our DFT code's and VASP's sizes differed by over a quarter at 17 of 48 sites of Ni and 12 of 44 of Ir, against 4% of all others.", "The gradients are those of the magnetic state, whose order, uneven filling of the orbitals or slight distortion can give a site a gradient or an asymmetry that the structure's symmetry forbids. Where it makes a site's atoms differ, the largest is given. An NQR line leaves out the hyperfine field of that order, which would split it.", "The remaining notes are on the crystal's structure and ground state.", "r²SCAN's large moments can open a gap in a chalcogenide or pnictide of Fe, Co or Ni that is really a metal, as FeSe is, though a real gap may also be over twice as wide.", "r²SCAN can choose the wrong magnetic order, or give one to a crystal that really has none."], "values": {"sites": {"Ag": {"Vzz_1e21_V_per_m2": -1.89, "asymmetry": 0.0}, "Ni": {"Vzz_1e21_V_per_m2": -0.99, "asymmetry": 0.0, "isotope": "61Ni", "quadrupole_coupling_size_MHz": 3.89, "highest_NQR_line_MHz": 1.94}, "Ti": {"Vzz_1e21_V_per_m2": -0.29, "asymmetry": 0.0, "Vzz_axis": "along c", "isotope": "49Ti", "quadrupole_coupling_size_MHz": 1.71, "highest_NQR_line_MHz": 0.366}, "S": {"Vzz_1e21_V_per_m2": 3.59, "asymmetry": 0.75, "isotope": "33S", "quadrupole_coupling_size_MHz": 6.02, "highest_NQR_line_MHz": 3.28}}}, "structure": {"cell": {"a": 6.045, "c": 6.404}, "sites": [["Ag", "2c", "1/3", "2/3", 0], ["Ni", "1b", 0, 0, 0.5], ["Ti", "2d", "1/3", "2/3", 0.5], ["S", "6k", 0.329, 0, 0.2867]], "relaxed_in": "r²SCAN", "starting_structure": "a calculated one from the Alexandria database"}, "ground_state": {"method": "r²SCAN", "program": "our DFT code", "energy_above_hull_meV_per_atom": 36, "magnetic_order": "antiferromagnetic"}, "run_times": {"this_property": ["Our DFT code, r²SCAN single point with electric field gradients (22 atoms, 108 k-points, spin-polarised): 18 s on 16 vCPUs (AMD EPYC)."]}}